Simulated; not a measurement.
{"formula": "IrI2Cl", "space_group": "C2/m", "property": "one free layer's structure and bands, and the energy to peel it off the crystal", "method": {"name": "r²SCAN+rVV10, with HSE06 for the gap that is marked so", "program": "dft", "known_error": "In our tests its exfoliation energies lay within the wide scatter of measurements for three crystals and 35% under the one measurement for a fourth, the gaps of 11 monolayers were on average a fifth narrower than tunnelling spectra give on a substrate (which itself narrows them), and the ionisation energies of three dichalcogenides were within 0.15 eV of the usual values on a substrate, so that with the narrow gaps their affinities came out 0.4 to 0.6 eV too large, while wide-gap BN's ionisation energy was 1.5 eV too small. Those tests were all without HSE06."}, "notes": ["Here k is in the reciprocal vectors of the layer's cell.", "The layer's other figures leave out spin–orbit coupling.", "The shortest contact between the crystal's layers is I–I.", "The layer was relaxed with about 14 Å of vacuum between its images, keeping its symmetry, and wasn't tested for distortions or unstable vibrations. Its cell is converged to about 0.3% by its stress, with any steps made between relaxations in fixed cells.", "The space group and the ground state are the bulk crystal's, as are the sizes of the errors in the later notes, though their warnings about the method hold for the layer too.", "The remaining notes are on the crystal's structure and ground state.", "In our tests on compounds of Rh, Ir, Pd, Pt or Au with oxygen or a halogen, the gap in r²SCAN+rVV10 was typically 30 to 50% narrower than HSE06's, which may itself be too wide."], "caution": "Some of these results are doubtful; see the notes after them.", "values": {"exfoliation_energy_meV_per_Å2": 13.8, "exfoliation_energy_meV_per_atom": 65, "exfoliation_energy_from_a_better_stacking_meV_per_Å2": 14.8, "layer_band_gap_eV": 1.77, "layer_gap_is_direct": false, "layer_least_direct_gap_eV": 1.89, "layer_valence_top_at": "k = (0.5, 0)", "layer_conduction_bottom_at": "k = (0.5, −0.5)", "layer_band_gap_hse06_eV": 2.67, "layer_band_gap_with_spin_orbit_eV": 1.69, "layer_ionisation_energy_eV": 5.68, "layer_electron_affinity_eV": 3.91, "layer_magnetic_order": "none", "layer_thickness_between_outermost_nuclei_Å": 3.0, "layer_strain_when_freed_percent": {"least": -0.2, "greatest": 0.1}, "layer_spacing_in_the_crystal_Å": 6.38, "shortest_contact_between_layers_Å": 3.95}, "structure": {"free_layer": {"layer_group_in_its_standard_setting": "c2/m11", "cell": {"a": 6.516, "b": 6.516, "gamma": 118.05}, "columns": ["element", "x", "y", "height_Å"], "atoms": [["Ir", 0.1609, 0.8391, 0.0], ["Ir", 0.8391, 0.1609, 0.0], ["I", 0.1526, 0.503, -1.498], ["I", 0.503, 0.1526, -1.498], ["I", 0.497, 0.8474, 1.498], ["I", 0.8474, 0.497, 1.498], ["Cl", 0.8644, 0.8644, -1.309], ["Cl", 0.1356, 0.1356, 1.309]], "relaxed_in": "r²SCAN+rVV10"}, "bulk_crystal": {"cell": {"a": 6.719, "b": 11.167, "c": 6.713, "beta": 108.14}, "sites": [["Ir", "4g", 0, 0.1611, 0], ["I", "8j", 0.2437, 0.3261, 0.2325], ["Cl", "4i", 0.1987, 0, 0.2074]], "relaxed_in": "r²SCAN+rVV10", "starting_structure": "a calculated one, made by putting other elements into a structure from the Materials Project or the Crystallography Open Database and relaxing it with the learned potential PET-OMat"}}, "ground_state": {"method": "r²SCAN+rVV10", "program": "dft", "energy_above_hull_meV_per_atom": 18, "magnetic_order": "none"}, "notes_on_the_results": {"notes": ["By an estimate from runs of rigid layers, the crystal would gain 1.1 meV/Å² by sliding its layers to another stacking.", "Where the edges lie is less sure than the gap, since other valleys may come close.", "In HSE06, by the DFT code, at the same positions and without spin–orbit coupling, the layer's gap is 2.67 eV, direct or nearly so. The crystal's gap in HSE06 is 2.28 eV.", "In the DFT code's r²SCAN+rVV10, the layer's gap is 1.69 eV with spin–orbit coupling and 1.77 eV without."]}, "run_times": {"this_property": ["r²SCAN+rVV10 single point, 12 runs (8 atoms): from 7 s to 25 s (both of those: 80 k-points) on 4 vCPUs, summing to 3.0 min.", "r²SCAN+rVV10 relaxation in a fixed cell, 4 runs (8 atoms, 16 k-points, cell with vacuum): from 5 s to 13 s (both of those: 4 steps) on 16 vCPUs, summing to 31 s.", "r²SCAN+rVV10 single point with band energies, 6 runs (8 atoms, 16 k-points, cell with vacuum): from 7 s (bands at 42 k-points) to 11 s (bands at 64 k-points) on 16 vCPUs, summing to 52 s.", "HSE06 single point with band energies (8 atoms, 24 k-points, bands at 4 k-points): 19 s on 32 vCPUs (AMD EPYC).", "HSE06 single point with band energies (8 atoms, 4×4×4 k-mesh, bands at 3 k-points): 17 s on 16 vCPUs (AMD EPYC).", "r²SCAN+rVV10+SOC single point with band energies (8 atoms, 12 k-points, bands at 13 k-points, cell with vacuum): 10 s on 16 vCPUs (AMD EPYC).", "Together these used 51 vCPU-minutes."]}}